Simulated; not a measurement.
{"formula": "LaAg3Cl6", "space_group": "R-3", "property": "spin–orbit splittings at the band edges", "method": {"name": "r²SCAN with spin–orbit coupling", "program": "dft", "known_error": "In our tests on 11 semiconductors with no atom heavier than tellurium, r²SCAN's split-off energies were typically 5% under the measured ones (in Carrier and Wei, arXiv:cond-mat/0403409), while its gaps are usually too narrow, and its spin splittings have had only one test against measurement (Sakano et al., arXiv:1205.3005)."}, "notes": ["The bands, and so the gap, were made self-consistent with spin–orbit coupling, with no atom moved.", "The crystal has an inversion, which with time reversal keeps every level twofold, so no band's spins are split.", "Coordinates of k are in the reciprocal axes of the conventional cell.", "The remaining notes are on the crystal's structure and ground state.", "r²SCAN+rVV10 puts Cu's and Ag's filled d levels too high, so such a compound's gap is typically 1 to 2 eV too narrow, and can close."], "structure": {"cell": {"a": 6.768, "c": 19.72}, "sites": [["Ag", "3a", 0, 0, 0], ["Ag", "6c", 0, 0, 0.3182], ["La", "3b", 0, 0, 0.5], ["Cl", "18f", 0.0039, 0.3478, 0.2543]], "relaxed_in": "r²SCAN+rVV10", "starting_structure": "a calculated one from the Alexandria database"}, "values": {"r²SCAN_gap_without_the_coupling_eV": 3.58, "r²SCAN_gap_with_the_coupling_eV": 3.55, "valence_top_at": "near k = (0.46, −0.29, 0.25)", "conduction_bottom_at": "Γ", "valence_spin_splitting_meV": 0, "valence_spin_splitting_coefficient_α_eV_Å": 0, "conduction_spin_splitting_meV": 0, "conduction_spin_splitting_coefficient_α_eV_Å": 0}, "ground_state": {"method": "r²SCAN+rVV10", "program": "dft", "energy_above_hull_meV_per_atom": 80, "magnetic_order": "none"}, "notes_on_the_results": {"notes": ["Without the coupling, neither edge is a threefold level that lies clear of the other bands, so no split-off energy is given.", "The remaining notes are on the crystal's structure and ground state.", "The crystal's relaxation began in space group P-1 with 10 atoms in the primitive cell, and ended within 0.03 Å of the higher symmetry of space group R-3."]}, "run_times": {"this_property": ["r²SCAN single point (10 atoms, 48 k-points): 14 s on 4 vCPUs (Intel Xeon).", "r²SCAN single point (10 atoms, 168 k-points): 13 s on 16 vCPUs (Intel Xeon).", "r²SCAN single point with band energies, 2 runs (10 atoms, 48 k-points): 9 s (bands at 113 k-points) and 11 s (bands at 59 k-points) on 16 vCPUs (Intel Xeon).", "r²SCAN+SOC single point with band energies (10 atoms, 48 k-points, with a search for the band edges over many further k-points): 21 s on 16 vCPUs (Intel Xeon).", "Together these used 15 vCPU-minutes."]}}